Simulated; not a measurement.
{"film": "amorphous TeO₂", "guest": "Co", "charge": "+2", "method": "Plane-wave PAW DFT in our DFT code, at Γ, in fixed periodic cells with one added atom of the guest. Many starts were proposed by a learned potential, and r²SCAN found every structure here, with a cutoff of 330 eV, coarse grids and a held total spin. Energies are single points at those structures, with a free spin and the program's search for lower electronic states, in r²SCAN, r²SCAN+rVV10 and PBEsol at 570 eV, and in HSE06 and DD-PBE0 at 510 eV. (The cutoffs are smooth, and the program's warnings quote their upper ends, 10% higher.) Another method may prefer another site, spin or path than r²SCAN's. DD-PBE0 is PBE0 with 1/ε∞ of exact exchange, here 0.22. A full shell with a wide gap was tested for a magnetic state only in r²SCAN. There is no spin–orbit coupling, and no thermal or zero-point term. A cell's highest filled and lowest empty Kohn–Sham levels are given where they lie at the guest, shifted for its images, which can put them outside the gap.", "cells": "The film is modelled by 6 periodic cells, with no surface, which were chosen from 8 for a low energy and a wide gap. First the learned potential PET-MAD-S 1.6 quenched them from the melt at a median rate of about 50 K/ps, with springs to keep hot anions from pairing. r²SCAN, in an earlier build of our DFT code, then aged each by keeping whichever of over 100 local disturbances lowered it, and r²SCAN+rVV10 relaxed it to zero stress. This record uses 2 of them.", "check_against_measurements": "This film and charge haven't been checked. In the method's main check, which it missed, singly charged ions' barriers in SiO₂ and As₂Se₃ were about a quarter too low. Six looser comparisons were from 56% too low to 31% too high, and four disputed or doubtful measurements were missed by factors of 2 to 9.", "known_errors": "Cells' barriers scatter by a median 21% of their mean. A missed chain leaves a barrier too high, and a missed site too low. Searched twice as hard from another seed, 11 barriers under 2.8 eV moved by a mean of 7% (37% at worst). Higher ones are usually too high: 11 moved by a mean of 12% (39% at worst), mostly downwards. The RPA, at r²SCAN's structures, differed from 113 full shells' barriers by a mean of 4%, and VASP's r²SCAN from 14 barriers by 1%. In cells four times as large, 9 barriers at charge +1 moved by a mean of 1.4%, and 3 other saddles weren't found again. Real films have rarer and deeper traps, and other defects, than a few small cells do.", "film_alone": {"atoms_in_a_cell": {"O": 68, "Te": 34}, "density_g_per_cm3": 5.61, "r²SCAN_permittivity_at_Γ_as_a_median_of_three_cells": {"static": 24.56, "optical": 4.49}, "gap_at_Γ_eV": {"r²SCAN": 3.12, "r²SCAN+rVV10": 3.09, "PBEsol": 2.74, "HSE06": 3.91, "DD-PBE0": 4.42}}, "definitions": "A cell's barrier is the highest top on the lowest chain of hops found that takes the guest from its lowest site to a site at least 10 Å away, and counts from the lowest site. The search, in r²SCAN, pulled the guest from the low sites in many directions, ran elastic bands between some of them, converged the saddles that mattered, and relaxed to both sides of each. The other methods were run only at the first site and r²SCAN's one or two highest tops, so they can miss their own highest. It's that atom's own barrier, with no field and no other defect. The charge is the whole cell's, and the barrier has no correction for its images. The film's strain energy is that of its atoms as they stand, with the guest taken away, over the untouched film. Its lasting change compares the last site with the first, each emptied and relaxed. Two of the film's atoms count as bonded up to 0.33 Å over their covalent radii's sum, unless both are Si, Ge, B or P and they share two or more N, O or C neighbours. A bond is listed as broken or made only if their distance also changes by over 0.5 Å, and a metal's contacts with metals, Si or Ge aren't listed.", "this_charge's_mean_energy_over_the_stablest_at_mid-gap_eV": {"r²SCAN": 0.0, "HSE06": 0.0}, "mean_barrier_eV": {"r²SCAN": 2.01, "r²SCAN+rVV10": 1.99, "PBEsol": 1.83, "HSE06": 2.11, "DD-PBE0": 2.08}, "methods_spread_percent_of_r²SCAN's": 14, "methods_agree_on_the_cells'_order": true, "rates": {"about": "log₁₀ of the rate a second of such a move, from each method's mean barrier, with an assumed prefactor of 10¹³ a second, no field, and the film and the charge unchanged. An error of 0.2 eV is 1.5 powers of ten at 400 °C.", "100 °C": {"r²SCAN": -14.1, "r²SCAN+rVV10": -13.9, "PBEsol": -11.7, "HSE06": -15.5, "DD-PBE0": -15.1, "r²SCAN's_slowest_and_fastest_cells": [-20.7, -7.6]}, "400 °C": {"r²SCAN": -2.0, "r²SCAN+rVV10": -1.9, "PBEsol": -0.7, "HSE06": -2.8, "DD-PBE0": -2.6, "r²SCAN's_slowest_and_fastest_cells": [-5.7, 1.6]}}, "by_cell": {"cell 1": {"search": "4 paths that a learned potential proposed, 601 pulls (116 of them drawing together atoms of the film that had lost a bond) and 18 bands met 227 sites and 58 converged saddles, in 20,630 force calls, of which the last 4,407 gained little or nothing. It had gone on from a lower site that was found after it first ended.", "barrier_eV": {"r²SCAN": 2.49, "r²SCAN+rVV10": 2.46, "PBEsol": 2.27, "HSE06": 2.66, "DD-PBE0": 2.62}, "r²SCAN": {"lowest_site": {"film's_bonds_changed": {"broken": {"Te–O": 26}, "made": {"Te–O": 26}}, "neighbours_Å": "O 1.96, O 1.97, O 1.98, O 1.99, O 2.31", "guest's_Bader_charge_e": 1.37, "cell's_moment_μB": 3.0, "guest's_Hirshfeld_moment_μB": 2.62, "highest_filled_level": {"over_the_film's_valence_edge_eV": 1.11, "share_on_the_guest": 0.82}, "film's_strain_energy_eV": 2.19, "atoms_within_3.6_Å_of_the_guest_xyz": "O 1.04 -0.30 1.63; O -1.27 1.49 0.24; O 0.40 -1.75 -0.84; O 1.42 1.26 -0.60; O -1.80 -0.94 1.09; Te -2.60 0.74 1.35; Te -1.09 -2.12 -1.86; O -1.17 -0.49 -2.80; Te 3.13 0.64 -0.16; Te 0.16 -0.70 3.22; O -1.07 0.88 3.12; Te 1.31 2.61 1.76"}, "highest_top": {"distance_from_the_lowest_site_Å": 3.3, "film's_bonds_changed_since_then": {"broken": {"Te–O": 7}, "made": {"Te–O": 11}}, "neighbours_Å": "O 1.91, O 2.02, O 2.09, O 2.52, Te 2.67", "guest's_Bader_charge_e": 1.28, "cell's_moment_μB": 3.0, "guest's_Hirshfeld_moment_μB": 2.56, "highest_filled_level": {"over_the_film's_valence_edge_eV": 0.0, "share_on_the_guest": 0.55}, "lowest_empty_level": {"over_the_film's_valence_edge_eV": 1.9, "share_on_the_guest": 0.81}, "film's_strain_energy_eV": 1.88, "atoms_within_3.6_Å_of_the_guest_xyz": "O 0.57 -0.26 -1.81; O 1.46 -1.34 0.38; O -1.37 1.46 -0.61; O 0.26 -0.57 2.44; Te 0.87 2.13 1.37; O -1.52 -2.09 -0.76; Te -2.91 -0.32 -0.13; O 1.63 2.50 -0.41; O 2.65 0.72 1.62; Te 1.98 -1.42 2.22; Te 2.23 -1.50 -1.95; Te -0.24 -3.37 -0.36; O -2.32 0.13 2.55; O 0.88 -2.88 -1.89"}, "hops": [{"top_eV": 1.09, "neighbours_at_the_top_Å": "O 2.01, O 2.02, O 2.05, O 2.05, O 2.17, O 2.24", "next_site_eV": 0.11, "neighbours_there_Å": "O 1.97, O 1.98, O 2.00, O 2.01, O 2.28", "guest_moves_Å": 0.0, "film's_largest_move_Å": 2.9, "lesser_sites_passed": 2}, {"top_eV": 2.31, "neighbours_at_the_top_Å": "O 1.84, O 1.89, O 1.97", "next_site_eV": 1.88, "neighbours_there_Å": "O 1.90, O 1.98, O 1.98, O 2.04", "guest_moves_Å": 2.3, "film's_largest_move_Å": 2.6, "lesser_sites_passed": 6}, {"top_eV": 2.49, "neighbours_at_the_top_Å": "O 1.91, O 2.02, O 2.09, O 2.52, Te 2.67", "next_site_eV": 1.86, "neighbours_there_Å": "O 1.88, O 1.95, O 2.07, O 2.11, Te 2.73", "guest_moves_Å": 1.9, "film's_largest_move_Å": 1.3, "lesser_sites_passed": 2}, {"top_eV": 2.3, "neighbours_at_the_top_Å": "O 1.87, O 1.99, O 2.05, O 2.41, Te 2.75", "next_site_eV": 1.66, "neighbours_there_Å": "O 1.95, O 1.97, O 2.04, O 2.06, O 2.11", "guest_moves_Å": 3.0, "film's_largest_move_Å": 0.7, "lesser_sites_passed": 2}, {"top_eV": 2.31, "neighbours_at_the_top_Å": "O 1.98, O 2.01, O 2.01, O 2.03, O 2.27, Te 2.85", "next_site_eV": 1.33, "neighbours_there_Å": "O 1.97, O 1.98, O 1.98, O 2.02, O 2.39", "guest_moves_Å": 2.7, "film's_largest_move_Å": 1.4, "lesser_sites_passed": 2}, {"top_eV": 2.11, "neighbours_at_the_top_Å": "O 1.87, O 1.88, O 1.97", "next_site_eV": 1.5, "neighbours_there_Å": "O 1.93, O 1.99, O 2.00, O 2.01", "guest_moves_Å": 2.1, "film's_largest_move_Å": 0.8}], "film's_bonds_changed_at_the_end": {"broken": {"Te–O": 8}, "made": {"Te–O": 9}}, "lasting_change_in_the_film_eV": 0.1}}, "cell 2": {"search": "7 paths that a learned potential proposed, 212 pulls (67 of them drawing together atoms of the film that had lost a bond) and 10 bands met 114 sites and 26 converged saddles, in 8,564 force calls, of which the last 3,967 gained little or nothing.", "barrier_eV": {"r²SCAN": 1.52, "r²SCAN+rVV10": 1.53, "PBEsol": 1.4, "HSE06": 1.55, "DD-PBE0": 1.54}, "r²SCAN": {"lowest_site": {"film's_bonds_changed": {"broken": {"Te–O": 7}, "made": {"Te–O": 4}}, "neighbours_Å": "O 1.90, O 1.93, O 1.97, O 1.97", "guest's_Bader_charge_e": 1.36, "cell's_moment_μB": 3.0, "guest's_Hirshfeld_moment_μB": 2.61, "highest_filled_level": {"over_the_film's_valence_edge_eV": 0.74, "share_on_the_guest": 0.78}, "film's_strain_energy_eV": 2.28, "atoms_within_3.6_Å_of_the_guest_xyz": "O 1.53 0.20 1.11; O -0.25 -0.10 -1.92; O -1.26 1.31 0.76; O -0.81 -1.77 0.34; O 1.53 1.92 -1.69; O 2.43 -0.52 -1.76; Te -2.88 0.63 -0.88; Te -1.04 1.62 2.60; Te 1.18 0.21 -3.03; Te 0.65 -3.09 -0.83; Te 2.72 1.61 0.92; O 0.48 -1.70 2.80; O -1.89 -0.52 2.70; Te -1.42 -2.20 2.09; O -2.09 2.19 -1.63; O 1.34 2.85 1.65"}, "highest_top": {"distance_from_the_lowest_site_Å": 2.1, "film's_bonds_changed_since_then": {"broken": {"Te–O": 3}, "made": {"Te–O": 3}}, "neighbours_Å": "O 1.84, O 1.95, O 1.98, O 2.13", "guest's_Bader_charge_e": 1.32, "cell's_moment_μB": 3.0, "guest's_Hirshfeld_moment_μB": 2.58, "highest_filled_level": {"over_the_film's_valence_edge_eV": 0.45, "share_on_the_guest": 0.74}, "lowest_empty_level": {"over_the_film's_valence_edge_eV": 2.21, "share_on_the_guest": 0.8}, "film's_strain_energy_eV": 3.47, "atoms_within_3.6_Å_of_the_guest_xyz": "O 0.62 1.64 -0.56; O -0.37 -1.47 1.22; O -1.59 0.86 0.79; O -1.43 -1.07 -1.15; O 1.88 -0.24 1.99; Te 1.27 -2.37 0.91; Te -2.51 -1.68 0.30; O 0.73 -2.80 -0.98; Te -1.39 2.70 0.75; Te -0.05 -2.09 -2.63; Te 2.09 2.74 -0.89"}, "hops": [{"top_eV": 0.89, "neighbours_at_the_top_Å": "O 1.91, O 1.96, O 2.01, O 2.01, Te 3.06", "next_site_eV": 0.44, "neighbours_there_Å": "O 1.91, O 2.04, O 2.06, O 2.06, O 2.06", "guest_moves_Å": 0.9, "film's_largest_move_Å": 1.5, "lesser_sites_passed": 2}, {"top_eV": 1.52, "neighbours_at_the_top_Å": "O 1.84, O 1.95, O 1.98, O 2.13", "next_site_eV": 0.8, "neighbours_there_Å": "O 1.87, O 1.92, O 1.93, O 1.97", "guest_moves_Å": 2.3, "film's_largest_move_Å": 0.9}, {"top_eV": 1.49, "neighbours_at_the_top_Å": "O 1.90, O 1.92, O 2.02, O 2.10", "next_site_eV": 0.05, "neighbours_there_Å": "O 1.92, O 1.93, O 1.99, O 2.00", "guest_moves_Å": 2.3, "film's_largest_move_Å": 2.2}, {"top_eV": 1.28, "neighbours_at_the_top_Å": "O 1.95, O 2.08, O 2.08, O 2.19, O 2.23, O 2.41", "next_site_eV": 0.51, "neighbours_there_Å": "O 1.94, O 2.02, O 2.07, O 2.10, O 2.24", "guest_moves_Å": 5.1, "film's_largest_move_Å": 0.9, "lesser_sites_passed": 10}, {"top_eV": 1.5, "neighbours_at_the_top_Å": "O 1.86, O 1.97, O 2.12, O 2.49, Te 2.59, Te 2.82", "next_site_eV": 0.19, "neighbours_there_Å": "O 2.02, O 2.03, O 2.04, O 2.05, O 2.13", "guest_moves_Å": 5.2, "film's_largest_move_Å": 1.7, "lesser_sites_passed": 3}, {"top_eV": 1.19, "neighbours_at_the_top_Å": "O 1.90, O 1.92, O 1.97, O 2.25, O 2.47, Te 2.76", "next_site_eV": 0.56, "neighbours_there_Å": "O 1.92, O 1.97, O 1.98, O 2.03, O 2.26", "guest_moves_Å": 3.4, "film's_largest_move_Å": 1.5, "lesser_sites_passed": 1}], "film's_bonds_changed_at_the_end": {"broken": {"Te–O": 6}, "made": {"Te–O": 6}}, "lasting_change_in_the_film_eV": -0.33}}}, "run_times": ["further relaxations at one charge, in r²SCAN at the searches' cutoff, in our DFT code, 2 runs (103 atoms): 190 to 196 s each on one H100.", "a stretch of the search for hops, in r²SCAN at the searches' cutoff, in our DFT code, 5 runs (103 atoms): 1,259 to 2,484 s each on one H100.", "bands that could complete a lower chain, in r²SCAN at the searches' cutoff, in our DFT code, 2 runs (103 atoms): 109 to 153 s each on one H100.", "relaxations of the film with the guest taken out, in r²SCAN at the searches' cutoff, in our DFT code, 3 runs (102 atoms): 307 to 531 s each on 4 vCPUs (AMD EPYC 9755).", "single points in r²SCAN, with the search for lower states, in our DFT code, 9 runs (102 to 103 atoms): 84 to 1,692 s each on 8 vCPUs (AMD EPYC 9755).", "searches for saddles and their ends with a learned potential, and not DFT, 4 runs (103 atoms): 272 to 496 s each on one shared H100.", "saddles from proposed paths, in r²SCAN at the searches' cutoff, in our DFT code, 2 runs (103 atoms): 242 to 451 s each on one H100.", "single points in r²SCAN, then r²SCAN+rVV10, then PBEsol, with the search for lower states, in our DFT code, 6 runs (103 atoms): 369 to 681 s each on 8 vCPUs (AMD EPYC 9755).", "single points in HSE06, then DD-PBE0, with the search for lower states, in our DFT code, 6 runs (103 atoms): 38 to 76 s each on one H100."]}